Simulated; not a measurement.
{"formula": "Rb3K2UO6", "space_group": "C2/m", "property": "effective masses", "method": {"name": "r²SCAN without spin–orbit coupling or phonons, as the bare bands' conductivity masses, averaged over each edge's carriers at 300 K", "program": "The DFT code and BoltzTraP2 26.3.1"}, "notes": ["A carrier's mass is the harmonic mean over directions.", "The distance to the next band is the least at one k-point, among the states within 0.1 eV of the edge.", "The moments are held in their order, which a real crystal may have lost at 300 K. Another order, even of nearly the same energy, can halve or double a heavy mass.", "Values are capped at 50 mₑ. A heavier mass is only rough, and the interpolation's noise can make it far too light.", "In reality an actinide's 5f bands are much changed by spin–orbit coupling and by correlation, which are left out, so the figures for any edge that is made of them are only a rough guide.", "The remaining notes are on the crystal's structure and ground state.", "By the formula's charges, its anions' p bands have holes, which r²SCAN tends to spread too far. A real crystal would probably trap those, on single anions or between two, and so have a wider gap.", "r²SCAN can choose the wrong magnetic order, or give one to a crystal that really has none."], "caution": "Some of these results are doubtful; see the notes after them.", "values": {"electron_mass_mₑ": 45, "electron_masses_by_direction_mₑ": {"at 3° from a": 18, "at 3° from the normal to the ab plane": "over 50", "along b": "over 50"}, "electron_density_of_states_mass_mₑ": 15, "effective_density_of_conduction_states_at_300_K_per_cm3": 1.4e+21, "distance_to_the_next_conduction_band_of_its_spin_eV": 2.3, "hole_mass_mₑ": 9.4, "hole_masses_by_direction_mₑ": {"at 7° from the normal to the ab plane": 5.5, "along b": 9.7, "at 7° from a": 28}, "hole_density_of_states_mass_mₑ": 11, "effective_density_of_valence_states_at_300_K_per_cm3": 9e+20, "distance_to_the_next_valence_band_of_its_spin_eV": 0.0}, "structure": {"cell": {"a": 6.547, "b": 11.222, "c": 6.717, "beta": 108.83}, "sites": [["Rb", "2a", 0, 0, 0], ["Rb", "4g", 0, 0.3251, 0], ["K", "4h", 0, 0.1657, 0.5], ["U", "2d", 0, 0.5, 0.5], ["O", "4i", 0.3141, 0, 0.6972], ["O", "8j", 0.1922, 0.3718, 0.6939]], "relaxed_in": "r²SCAN", "starting_structure": "a calculated one from the Alexandria database"}, "ground_state": {"method": "r²SCAN", "program": "dft", "energy_above_hull_meV_per_atom": 39, "magnetic_order": "antiferromagnetic", "kind_of_order_is_decided_in_this_method": false}, "notes_on_the_results": {"notes": ["Electrons: 18.5 mₑ at 3° from a, 130 at 3° from the normal to the ab plane and 190 along b, with a harmonic mean of 44.6. Their density-of-states mass, with all bands and valleys, is 14.5 mₑ. At the edge's own wavevector, the next band of its spin lies 2.36 eV higher. Among the states within 0.1 eV of the edge, that vertical distance falls to about 2.30 eV.", "The gap of these bands, 0.22 eV, is well under HSE06's, 1.02, so their edges may be other states than the real ones, or have other shapes.", "The magnetic cell is twice as large as the crystal's primitive cell. That folds the bands, so the next band can be the same one, brought from another wavevector.", "The remaining notes are on the crystal's structure and ground state.", "The magnetic order is undecided, since the lowest states are too close to rank with confidence. Each spin is spread over several atoms or lies between them. The spin density's absolute value adds up to 1.22 μB per formula unit, and the moments within atomic spheres, without their signs, to 0.88. The state that counts as parallel spins has a net moment of 1.00 μB per formula unit.", "The ground state leaves out spin–orbit coupling, which may narrow its gap, as it does those of UO₃'s forms by 0.4 to 1.0 eV (Wei et al., 2025), and KPaO₃'s by 0.7 eV in our test.", "A further run with spin–orbit coupling ended with markedly other moments than the ground state's, which may or may not be the coupling's doing."], "on_the_method": {"known_error": "We have no test on magnets or on bands as narrow as its electrons' and holes', whose masses depend strongly on the functional, and whose real carriers often hop as small polarons."}}, "run_times": {"this_property": ["r²SCAN single point with band energies (24 atoms, 96 k-points, bands at 42 k-points, spin-polarised): 5.9 min on 4 vCPUs (Intel Xeon).", "r²SCAN single point with band energies, 3 runs (24 atoms, 96 k-points, spin-polarised): from 5.3 min (bands at 320 k-points) to 5.7 min (bands at 269 k-points) on 16 vCPUs (Intel Xeon), summing to 17 min.", "BoltzTraP2, band interpolation and Boltzmann transport (24 atoms, 18 bands, 271 irreducible k-points): 5 s on 4 vCPUs (AMD EPYC).", "Together these used 4.8 vCPU-hours."]}}